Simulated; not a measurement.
{"series": "Ta on Nb's site in different crystals", "what_changes": "the host, in order of its band gap", "about": "These values are gathered from the members' own records, and the series may have further members that aren't given here. A pair of members is compared in the methods that have both. The methods disagree on it if two put it in opposite orders, each by more than any stated margin, and it's otherwise too close to tell if one is within that margin. Signs are counted likewise. A percentage is null where the mean size is within the margin. Agreement between methods doesn't show that they're right.", "quantities": [{"quantity": "formation energy from the elements at 0 K, with the Fermi level in mid-gap, in eV", "methods_and_checks": ["The guest comes from its element at 0 K, and any atom that it replaces returns to its own, so no compound limits their chemical potentials. The Fermi level is in the middle of HSE06's gap, and each method has its own lowest charge there. The elements have r²SCAN's structures and magnetic orders in each method, but for weak moments and moves worth under 0.05 eV, and any change that r²SCAN found in a larger supercell is added in each. Unless it's noted otherwise, the r²SCAN and rev-vdW-DF2 values are VASP's, shifted by our DFT code's difference from it on single points in r²SCAN. The HSE06 value comes from the same code and supercells as its levels, with no dispersion forces. The rev-vdW-DF2 value comes from single points in VASP on r²SCAN's structures and spins, at each charge within 0.5 eV of the lowest in r²SCAN. HSE06's and rev-vdW-DF2's formation energies haven't been checked against measurements."], "members": [{"member": "Nb2O5 (C2/c)", "note": "HSE06's value rests on elemental Nb and Ta, and a hybrid is poorly suited to a metal with partly filled d bands. The shift of VASP's values is 0.52 eV upwards.", "r²SCAN": -0.7, "HSE06": -0.67, "rev-vdW-DF2": -0.59}, {"member": "LiNbO3 (R3c)", "note": "HSE06's value rests on elemental Nb and Ta, and a hybrid is poorly suited to a metal with partly filled d bands. The shift of VASP's values is 0.52 eV upwards.", "r²SCAN": -0.75, "HSE06": -0.7, "rev-vdW-DF2": -0.65}], "agreement": {"margin": 0.1, "all methods": {"on_each_member's_sign": {"agree": 2, "disagree": 0}, "on_each_pair's_order": {"agree": 0, "disagree": 0, "too_close_to_tell": 1}}, "HSE06 against r²SCAN": {"on_each_member's_sign": {"agree": 2, "disagree": 0}, "on_each_pair's_order": {"agree": 0, "disagree": 0, "too_close_to_tell": 1}, "mean_difference": 0.04, "mean_absolute_difference_as_percent_of_the_mean_size": 5.5, "mean_absolute_difference_in_changes_between_members_as_percent_of_their_mean_size": null}, "rev-vdW-DF2 against r²SCAN": {"on_each_member's_sign": {"agree": 2, "disagree": 0}, "on_each_pair's_order": {"agree": 0, "disagree": 0, "too_close_to_tell": 1}, "mean_difference": 0.105, "mean_absolute_difference_as_percent_of_the_mean_size": 14.5, "mean_absolute_difference_in_changes_between_members_as_percent_of_their_mean_size": null}}}]}